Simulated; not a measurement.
{"formula": "GeP2S6", "space_group": "R3", "property": "refractive index and optical absorption", "method": {"name": "r²SCAN+rVV10 by independent particles, moved to HSE06's gap, without excitons, local fields, phonons or spin–orbit coupling", "program": "dft", "known_error": "In our tests on 54 crystals with direct gaps over 1.2 eV, it missed the refractive index measured below the gap by 3% on average, while Abbe numbers were about a quarter too high, and absorption near the edge was often only half the measured."}, "notes": ["Local fields would lower the index and the absorption most for light polarised perpendicular to its layers. In our tests on four layered semiconductors, that index less the one within the layers was 0.2 to 0.6 too high, so a large birefringence may be half the real one, and a small one many times too small or of the wrong sign.", "The onsets share the error of HSE06's gap. In our tests on 150 semiconductors to which it gave 1 to 4 eV, HSE06 missed the measured gap by 0.3 eV on average, and was up to about 1 eV too narrow in ionic ones.", "Coordinates of k are in the reciprocal axes of the conventional cell.", "The remaining notes are on the crystal's structure and ground state.", "The gap in r²SCAN+rVV10 is typically 20 to 30% too narrow, by our tests."], "structure": {"cell": {"a": 5.881, "c": 19.144}, "sites": [["Ge", "3a", 0, 0, 0], ["P", "3a", 0, 0, 0.2755], ["P", "3a", 0, 0, 0.39], ["S", "9b", 0.0113, 0.3548, 0.7497], ["S", "9b", 0.0129, 0.6565, 0.5833]], "relaxed_in": "r²SCAN+rVV10", "starting_structure": "a calculated one from the Alexandria database"}, "values": {"refractive_index_at_long_wavelengths": 2.7, "electronic_permittivity": 7.3, "refractive_index_at_589_nm": 3.0, "refractive_index_at_589_nm_by_polarisation": {"across c": 3.14, "along c": 2.71}, "birefringence_at_long_wavelengths": 0.374, "birefringence_at_589_nm": 0.424, "abbe_number": null, "onset_of_direct_absorption_at_1_per_μm_eV": 1.98, "onset_above_band_gap_eV": 0.18, "onset_of_direct_absorption_at_10_per_μm_eV": 2.77, "direct_absorption_at_589_nm_per_μm": 4.5, "efficiency_of_an_ideal_solar_cell_0.5_μm_thick_by_direct_absorption_percent": 20.6}, "ground_state": {"method": "r²SCAN+rVV10", "program": "dft", "energy_above_hull_meV_per_atom": 14, "magnetic_order": "none"}, "notes_on_the_results": {"notes": ["Every transition is moved up by 0.65 eV, which makes the least direct gap 1.98 eV, as in HSE06. The band gap in HSE06 is 1.79 eV, and without phonons nothing is absorbed between the two.", "The transition across r²SCAN+rVV10's least direct gap, at a point near k = (0.35, 0.31, 0), is weak: its Kane energy 2|p|²/m is 0.21 eV, as a mean over polarisations (0.27 across c and 0.10 along c). The first transition at that point whose mean Kane energy is 1 eV or more lies 2.81 eV higher.", "Up to 9 eV, the mean ε₂, smoothed, has peaks of 3.6 at 3.0 eV, 11 at 5.0 eV, 10 at 5.7 eV and 11 at 7.2 eV.", "Light of 589 nm lies above the direct gap, so the index there is the real part of a complex one, which we haven't tested and which can change fast with the wavelength. The mean index doesn't rise from 656 nm to 486, where it is 3.01 and 2.98, so it has no Abbe number.", "Sunlight (AM1.5G) offers 19.8 mA/cm² above the band gap of 1.79 eV, of which a film 500 nm thick on a mirror, with no reflection at its front, absorbs 15.0 by direct transitions. With only the radiative loss of a perfect absorber with that gap, a film's efficiency would be 20.6%."]}, "run_times": {"this_property": ["HSE06 single point with band energies (9 atoms, 81 k-points, bands at 7 k-points): 26 s on 16 vCPUs (AMD EPYC).", "r²SCAN+rVV10 single point with independent-particle optics, 2 runs (9 atoms, 100 k-points): 28 s (1 k-point for the optics, 14 empty bands) and 5.7 min (37 empty bands) on 4 vCPUs (AMD EPYC).", "Together these used 32 vCPU-minutes."]}}